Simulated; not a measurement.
{"formula": "LiAg2UCl8", "space_group": "P2/m", "property": "relaxed structure and formation energy", "method": {"name": "r²SCAN+rVV10", "program": "dft", "known_error": "On compounds of Pa to Cm in our tests, with or without rVV10, it missed over 50 measured formation enthalpies by 0.07 to 0.08 eV per atom and 147 volumes by 2.2% on average. Its competing phases and elements may have used any of our builds. Put on one zero, their energies agreed within 0.13 meV per atom in nine of ten, but about one magnetic run in fifty ended in another state."}, "notes": ["The values with spin–orbit coupling rest on a further run, with no atom moved and the spins started along c. All the others leave it out. With Pa to Cm we haven't tested the coupling's effect on the formation energy against measurement, and it can differ much between functionals and between programs.", "The hull is built from a list of measured and predicted phases of these elements, in the same method. Most of those were relaxed by a learned potential and then loosely by DFT, which in a few left the potential's cell as it was.", "In our tests the cohesive energies of 22 transition metals missed by 0.4 eV per atom on average, and a compound carries its elements' errors in proportion.", "In our tests the cohesive energies of Th to Cm missed by up to 1 eV per atom.", "A label such as Cl1 counts that element's sites, in the structure's order.", "The formation energy is relative to bcc Li, fcc Ag, α-U and Cl₂ molecules.", "Our list of phases has no other structure of this formula, so none was compared.", "A partly filled 5f shell has several states in r²SCAN, and a calculation can end in one that is up to 0.1 eV per atom above the lowest, with another gap and another ranking of the magnetic orders. In our tests against measurement, r²SCAN bound uranium's fluorides and chlorides too strongly, by 0.06 to 0.24 eV per atom, and most at its highest valences.", "The moments on uranium are the spins alone, without the orbital moment, which opposes the spin and is usually as large or larger. The real moments on uranium, and their order, may be quite different, or they may vanish.", "Uranium has no stable isotope, so this crystal is radioactive.", "With spin–orbit coupling a gap in r²SCAN+rVV10 is usually too narrow, so it needn't be nearer the real one than the gap without.", "r²SCAN+rVV10 can choose the wrong magnetic order, or give one to a crystal that really has none."], "values": {"formation_energy_eV_per_atom": -1.536, "energy_above_hull_meV_per_atom": 57, "cohesive_energy_eV_per_atom": 3.57, "band_gap_eV": 0.89, "gap_is_direct": true, "least_direct_gap_eV": 0.89, "density_g_per_cm3": 4.17, "volume_Å3_per_atom": 24.68, "magnetic_order": "antiferromagnetic", "kind_of_order_is_decided_in_this_method": true, "net_moment_μB_per_formula_unit": 0.0, "formation_energy_with_spin_orbit_eV_per_atom": -1.544, "band_gap_with_spin_orbit_eV": 0.72, "dimensions_of_bonding": 3, "is_polar": false, "nearest_neighbours_Å": {"Li–Cl": 2.36, "U–Cl": 2.53, "Ag–Cl": 2.57}, "neighbours": {"Li": "6 Cl (2 at 2.36 and 4 at 2.73 Å, the nearest two 180° apart) [LiCl₆ octahedron, uneven bonds, angles 81 to 99°]", "Ag": "6 Cl (2 at 2.57, 2 at 2.76 and 2 at 2.82 Å) [AgCl₆ octahedron, angles 77 to 95°]", "U": "6 Cl (4 at 2.53 and 2 at 2.55 Å) [UCl₆ octahedron]", "Cl1": "1 Li at 2.36 Å and 2 Ag at 2.57 Å", "Cl2": "1 U at 2.55 Å and 2 Ag at 2.76 Å", "Cl3": "1 U at 2.53 Å, 1 Li at 2.73 Å and 1 Ag at 2.82 Å"}, "shortest_distances_of_other_pairs_Å": {"Ag–Ag": 3.47, "Li–U": 3.9}, "lowest_mixture_of_other_formulas": [{"formula": "AgUCl6", "space_group": "R-3", "share_of_atoms": 0.667, "formation_energy_eV_per_atom": -1.69, "structure_is_from": "our own calculations"}, {"formula": "AgCl", "space_group": "Fm-3m", "share_of_atoms": 0.167, "formation_energy_eV_per_atom": -0.673, "structure_is_from": "the Materials Project"}, {"formula": "LiCl", "space_group": "Fm-3m", "share_of_atoms": 0.167, "formation_energy_eV_per_atom": -2.126, "structure_is_from": "the Materials Project"}], "energy_above_that_mixture_meV_per_atom": 57}, "structure": {"cell": {"a": 6.005, "b": 7.797, "c": 6.34, "beta": 93.94}, "sites": [["Li", "1a", 0, 0, 0], ["Ag", "2l", 0.5, 0.2225, 0.5], ["U", "1b", 0, 0.5, 0], ["Cl", "2m", 0.2418, 0, 0.3102], ["Cl", "2n", 0.2599, 0.5, 0.3361], ["Cl", "4o", 0.2338, 0.2671, 0.8451]], "relaxed_in": "r²SCAN+rVV10", "before_relaxation": {"source": "a calculated one from the Alexandria database", "space_group": "P-1", "cell": {"a": 6.362, "b": 6.542, "c": 8.026, "alpha": 90.13, "beta": 90.28, "gamma": 97.5}, "sites": [["Li", "1a", 0, 0, 0], ["Ag", "2i", 0.4921, 0.5053, 0.7762], ["U", "1b", 0, 0, 0.5], ["Cl", "2i", 0.1999, 0.8358, 0.2753], ["Cl", "2i", 0.2026, 0.8358, 0.7249], ["Cl", "2i", 0.2663, 0.2947, 0.0014], ["Cl", "2i", 0.2839, 0.3175, 0.5005]]}}, "notes_on_the_results": {"notes": ["DFT reaches this structure both by itself and after a learned potential has taken the relaxation's first steps. No distortion of lower symmetry was looked for, except any that an order of spins or orbitals brings, so the crystal may be unstable against one.", "The crystal's relaxation began in space group P-1 with 12 atoms in the primitive cell, and ended within 0.03 Å of the higher symmetry of space group P2/m.", "Through its 6 Cl, Li shares edges with 2 U, and corners with 8 Ag. Through its 6 Cl, Ag shares edges with 2 Ag, and corners with 4 Li and 4 U. Through its 6 Cl, U shares edges with 2 Li, and corners with 8 Ag.", "The crystal's strongest bonds, judged by their lengths, formed layers before its relaxation, and now form a three-dimensional network. A bond that joins them, Ag–Cl, has shortened from 3.18 to 2.82 Å.", "Its gap is called direct or indirect in the zone of the magnetic cell, which is twice as large as the crystal's primitive cell and folds its bands. r²SCAN puts the filled 5f levels of uranium too high and the empty ones too low, so the real gap may be much wider than r²SCAN's, as it was by 1.5 to 2 eV in our tests of three dioxides."]}, "run_times": {"relaxation_and_ground_state": ["The learned potential PET-OMat, first guess at the structure, which DFT may not use (12 atoms): 12 s on 4 vCPUs (AMD EPYC).", "r²SCAN+rVV10 single point, 20 runs (spin-polarised): from 4 s (12 atoms, 48 k-points, light settings) to 56 s (24 atoms, 30 k-points, light settings) on 16 vCPUs, summing to 5.8 min.", "r²SCAN+rVV10 single point (12 atoms, 48 k-points, light settings): 20 s on 4 vCPUs (Intel Xeon).", "r²SCAN+rVV10 relaxation, 8 runs (spin-polarised): from 31 s (12 atoms, 36 k-points, 2 steps) to 12 min (24 atoms, 36 k-points, 10 steps) on 16 vCPUs, summing to 24 min.", "r²SCAN+rVV10 single point with band energies, 4 runs (24 atoms, spin-polarised): from 12 s (24 k-points, bands at 13 k-points) to 38 s (72 k-points, bands at 155 k-points) on 16 vCPUs (AMD EPYC), summing to 99 s.", "r²SCAN+rVV10+SOC single point with band energies, 2 runs (24 atoms, 24 k-points): 1.9 min (with a search for the band edges over many further k-points) and 2.4 min (bands at 13 k-points) on 16 vCPUs (Intel Xeon).", "Together these used 9.7 vCPU-hours."]}}